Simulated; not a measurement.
{"material": "LuB₂ on α-Ga₂O₃(0001)", "family": "contacts to zinc oxide and gallium oxide", "design": {"semiconductor": "alpha-Ga2O3", "face": "(0001)", "contact": "LuB2"}, "name": "LuB₂ on α-Ga₂O₃(0001)", "semiconductor": "alpha-Ga2O3", "semiconductor_face": "(0001)", "contact": "LuB2", "contact_structure": "relaxed from COD 1510749", "contact_space_group": "P6/mmm", "spin": "none, so any magnetic order is left out", "terminating_element": null, "segregated_element": null, "method": "Periodic cells of alternating semiconductor and contact, each with two interfaces and its own orientation of the contact, which takes the strain. The learned potential PET-MAD chose each cell's endings and arrangement. Our DFT code then relaxed all but the semiconductor's middle in r²SCAN (PAW, 480 eV). That build's own runs of the bulk crystals set its energies and levels against tables of the crystals' lattices, energies of formation and HSE06 band edges. A barrier joins r²SCAN's Fermi level to the bulk's HSE06 band edges through the electrostatic potential in that middle, with spin–orbit coupling in the valence edge. It and the interface energy are means of the cell's two interfaces. The interface energy is against the bulk semiconductor and the strained contact, whose strain energy is the learned potential's, at the chemical potentials given, which are in the middle of any range that is left free, and against the pure element for any added atoms. That with no reservoir has each cell at the potentials that favour it least, of those that the two crystals allow. A relaxation has settled once its forces are under 0.12 eV/Å and the next step promises under 0.03 eV, or once they are under 0.35 eV/Å and two steps have gained under 0.03 eV.", "check_against_measurements": {"summary": "This method failed its comparison with measurements on such contacts. Against published electron barriers of 28 contacts on ZnO and β-Ga₂O₃, it was 0.57 eV off (root mean square), and 0.28 eV too low on average. The difference between two contacts was 0.75 eV off, which is worse than the 0.25 eV of predicting none, as it makes barriers vary with the metal far more than measured ones do. Compounds and interface energies are unchecked. That comparison came before the search was made to favour stoichiometric faces, and a rerun of most of its cases was still worse than predicting none. The calculated gaps of ZnO and β-Ga₂O₃ are only 2.50 and 4.19 eV, against a measured 3.35 (as quoted in Allen's thesis, University of Canterbury, 2008) and 4.88 (as quoted by Mock et al., Physical Review B 96, 245205, 2017), so hole barriers are probably too low. So these values are this method's, and aren't known to be a real contact's.", "properties": {}}, "notes": ["the 4f electrons of Lu are held in the core, as for a trivalent atom", "every interface is clean and at 0 K; the search lets the outer 3 to 4 Å of each crystal mix, which for a reactive metal can take up most or all of the contact, as that may be only 11 Å thick", "the search is short and can miss the lowest arrangement, and the barriers have no image lowering or band bending", "the k-mesh is shifted to leave out the zone's centre, so states at a band's very edge aren't sampled; a negative barrier means that the Fermi level lies in the band, and its size is rough", "VASP supplied the band edges' small steps from the k-mesh to the true extrema, and the spin–orbit shift", "in choosing the cells, any more or less O than a stoichiometric face has was priced at whichever end of the semiconductor's range of chemical potentials favours it least"], "caution": "Some of these results are doubtful; see the notes after them.", "electron_barrier_eV": -0.37, "hole_barrier_eV": 4.99, "hse06_band_gap_eV": 4.62, "interface_energy_J_per_m2": -2.63, "interface_energy_with_no_reservoir_J_per_m2": 0.28, "values_are": "means over the cells", "cells_without_a_result": 0, "barrier_standard_error_eV": 0.27, "barrier_standard_error_is": "from the 0.27 eV by which such a contact's cells usually scatter", "chemical_potentials_against_the_elements_eV": {"Ga": -2.59, "O": -1.72, "Lu": -1.14, "B": -0.57}, "cells": [{"contact_face": "(0001)", "contact_strains_percent": [0.9, 0.9], "area_angstrom2": 64.5, "formula": "B42Ga60Lu28O99", "electron_barrier_eV": -0.37, "hole_barrier_eV": 4.99, "interface_energy_J_per_m2": -2.63, "rough_electron_barriers_at_the_semiconductors_upper_and_lower_faces_from_the_field_in_its_middle_eV": [-0.57, -0.17], "k_mesh": [4, 4, 1], "largest_force_eV_per_angstrom": 0.06, "relaxation_settled": true, "thickest_mixed_layer_angstrom": 0.0, "contact_atoms": 70, "contact_atoms_over_3.6_angstrom_from_the_semiconductors": 28, "structure_from_the_learned_potential": {"lattice_angstrom": [[0.0, 8.633, 0.0], [-7.476, -4.317, 0.0], [-1.068, 0.211, 36.669]], "species": ["B", "B", "B", "B", "B", "B", "B", "B", "B", "B", "B", "B", "B", "B", "Lu", "Lu", "Lu", "Lu", "Lu", "Lu", "Lu", "O", "O", "O", "O", "O", "O", "O", "O", "O", "Ga", "Ga", "Ga", "Ga", "Ga", "Ga", "O", "O", "O", "O", "O", "O", "O", "O", "O", "Ga", "Ga", "Ga", "Ga", "Ga", "Ga", "O", "O", "O", "O", "O", "O", "O", "O", "O", "Ga", "Ga", "Ga", "Ga", "Ga", "Ga", "O", "O", "O", "O", "O", "O", "O", "O", "O", "Ga", "Ga", "Ga", "Ga", "Ga", "Ga", "O", "O", "O", "O", "O", "O", "O", "O", "O", "Ga", "Ga", "Ga", "Ga", "Ga", "Ga", "O", "O", "O", "O", "O", "O", "O", "O", "O", "Ga", "Ga", "Ga", "Ga", "Ga", "Ga", "O", "O", "O", "O", "O", "O", "O", "O", "O", "Ga", "Ga", "Ga", "Ga", "Ga", "Ga", "O", "O", "O", "O", "O", "O", "O", "O", "O", "Ga", "Ga", "Ga", "Ga", "Ga", "Ga", "O", "O", "O", "O", "O", "O", "O", "O", "O", "Ga", "Ga", "Ga", "Ga", "Ga", "Ga", "O", "O", "O", "O", "O", "O", "O", "O", "O", "Ga", "Ga", "Ga", "Ga", "Ga", "Ga", "O", "O", "O", "O", "O", "O", "O", "O", "O", "Lu", "Lu", "Lu", "Lu", "Lu", "Lu", "Lu", "B", "B", "B", "B", "B", "B", "B", "B", "B", "B", "B", "B", "B", "B", "Lu", "Lu", "Lu", "Lu", "Lu", "Lu", "Lu", "B", "B", "B", "B", "B", "B", "B", "B", "B", "B", "B", "B", "B", "B", "Lu", "Lu", "Lu", "Lu", "Lu", "Lu", "Lu"], "cartesian_positions_angstrom": [[-6.067, 0.21, -14.756], [-1.763, 5.144, -14.754], [-7.117, 3.264, -14.755], [0.001, 5.751, -14.712], [-2.147, 3.318, -14.679], [-4.296, 0.791, -14.68], [-1.032, 0.191, -14.68], [-3.908, 2.72, -14.678], [-0.668, 2.019, -14.677], [-2.892, -0.437, -14.677], [-6.407, -1.665, -14.666], [-3.216, 6.372, -14.667], [-5.326, 3.908, -14.666], [-4.981, 5.749, -14.552], [-2.491, 1.437, -12.988], [-0.391, 3.838, -12.86], [-5.619, 2.053, -12.861], [-1.46, 7.051, -12.86], [-3.372, 4.649, -12.736], [-4.832, -0.937, -12.742], [-6.741, -3.72, -12.741], [-7.122, 2.966, -11.657], [-1.497, 5.29, -11.655], [-6.323, 0.366, -11.655], [-4.036, 1.749, -11.373], [-1.451, 2.625, -11.371], [-1.982, -0.056, -11.37], [-6.398, -2.174, -11.35], [-3.662, -2.007, -11.354], [-4.887, 4.179, -11.347], [0.004, 5.754, -10.45], [-2.49, 1.438, -10.248], [-4.982, 5.757, -10.224], [-0.005, 2.796, -9.862], [-4.908, 2.913, -9.862], [-2.556, -1.393, -9.864], [-0.702, 4.405, -9.12], [-5.952, 1.504, -9.123], [-0.814, 7.04, -9.121], [-3.302, 0.126, -9.016], [-0.947, 1.393, -9.014], [-3.22, 2.799, -9.015], [-5.738, -1.54, -8.973], [-3.446, 5.742, -8.975], [-5.761, 4.434, -8.971], [-5.015, 0.029, -8.144], [-2.45, 4.332, -8.143], [-0.007, 8.591, -8.144], [0.001, 5.756, -7.582], [-2.491, 1.439, -7.47], [-4.985, 5.756, -7.459], [-6.502, 0.012, -6.801], [-1.721, 5.627, -6.8], [-6.726, 2.995, -6.802], [-1.706, 3.014, -6.789], [-1.519, -0.029, -6.789], [-4.248, 1.332, -6.789], [-4.218, -1.294, -6.745], [-6.738, -3.006, -6.743], [-3.996, 4.302, -6.745], [0.012, 2.891, -5.892], [-2.487, -1.454, -5.893], [-5.0, 2.881, -5.892], [-4.972, -0.001, -5.288], [-7.482, -4.306, -5.288], [-2.499, 4.306, -5.288], [-3.234, -0.12, -4.522], [-0.772, 1.576, -4.522], [-3.47, 2.861, -4.522], [-5.739, 4.191, -4.522], [-3.252, 5.884, -4.522], [-5.96, -1.441, -4.522], [-0.752, 4.196, -4.53], [-5.75, 1.568, -4.53], [-0.974, 7.186, -4.53], [-2.492, 1.439, -3.657], [-4.984, -2.878, -3.657], [0.0, 5.755, -3.657], [0.0, 2.878, -3.064], [-2.492, -1.439, -3.064], [-4.984, 2.878, -3.064], [-6.72, 0.128, -2.24], [-1.736, 2.75, -2.24], [-6.498, -2.878, -2.24], [-1.736, 0.128, -2.24], [-4.228, -1.567, -2.24], [-1.513, 5.755, -2.24], [-4.228, 4.445, -2.24], [-6.72, 2.75, -2.24], [-4.005, 1.439, -2.24], [-4.984, 0.0, -1.417], [-7.476, -4.316, -1.417], [-2.492, 4.316, -1.417], [-2.492, 1.439, -0.823], [-4.984, 5.755, -0.823], [-7.476, 1.439, -0.823], [-0.757, 1.311, 0.0], [-5.741, -1.311, 0.0], [-0.979, 4.316, 0.0], [-3.249, 5.627, 0.0], [-0.757, 7.322, 0.0], [-3.471, 0.0, 0.0], [-5.741, 1.311, 0.0], [-3.249, 3.006, 0.0], [-5.963, 4.316, 0.0], [0.0, 2.878, 0.823], [-2.492, -1.439, 0.823], [-4.984, 2.878, 0.823], [-4.984, 0.0, 1.417], [-7.476, -4.316, 1.417], [-2.492, 4.316, 1.417], [-4.228, 1.567, 2.24], [-6.72, -0.128, 2.24], [-4.005, -1.439, 2.24], [-6.72, -2.75, 2.24], [-1.736, -0.128, 2.24], [-6.498, 2.878, 2.24], [-1.736, 5.884, 2.24], [-4.228, 4.188, 2.24], [-1.513, 2.878, 2.24], [-2.492, 1.439, 3.064], [-4.984, -2.878, 3.064], [0.0, 5.755, 3.064], [0.0, 2.878, 3.657], [-2.492, -1.439, 3.657], [-4.984, 2.878, 3.657], [-5.752, -1.57, 4.529], [-3.247, 0.121, 4.535], [-5.962, 1.452, 4.533], [-0.764, 7.068, 4.534], [-5.728, 4.439, 4.533], [-0.975, 1.45, 4.53], [-3.26, 2.742, 4.532], [-0.747, 4.437, 4.53], [-3.464, 5.761, 4.535], [-4.993, -0.002, 5.288], [-7.473, -4.308, 5.288], [-2.486, 4.31, 5.288], [-2.5, 1.427, 5.891], [-4.968, -2.879, 5.891], [-0.005, 5.77, 5.891], [-4.24, -1.311, 6.781], [-1.726, 5.616, 6.782], [-1.505, 0.012, 6.781], [-6.506, 0.031, 6.78], [-6.686, -3.014, 6.781], [-1.757, 2.983, 6.78], [-4.006, 4.31, 6.798], [-6.711, 3.008, 6.799], [-4.231, 1.316, 6.801], [0.001, 2.877, 7.455], [-2.491, -1.438, 7.486], [-4.983, 2.878, 7.571], [-4.989, 0.064, 8.142], [-7.416, 4.289, 8.143], [-2.542, 4.278, 8.142], [-0.691, 1.507, 9.006], [-0.837, 4.162, 9.007], [-5.938, -1.354, 9.01], [-3.278, -0.119, 9.043], [-3.239, 5.85, 9.044], [-0.949, 7.216, 9.046], [-5.655, 4.248, 9.084], [-5.832, 1.609, 9.085], [-3.457, 2.776, 9.087], [-2.379, 1.383, 9.839], [-0.101, 5.686, 9.839], [-4.988, -2.754, 9.84], [-7.473, -1.44, 10.252], [-2.488, 7.193, 10.288], [-4.982, 2.877, 10.433], [-1.48, 2.381, 11.365], [-6.306, -2.478, 11.366], [-7.161, 0.092, 11.365], [-1.302, 6.157, 11.44], [-3.982, -1.952, 11.44], [-2.187, 0.108, 11.441], [-3.596, 3.658, 11.612], [-4.997, 1.284, 11.613], [-6.353, 3.685, 11.612], [-5.579, -0.744, 12.621], [-0.343, 0.885, 12.624], [-1.549, 4.17, 12.623], [-3.409, 1.72, 12.843], [-6.77, 2.091, 12.844], [-4.77, 4.816, 12.844], [-2.491, 7.193, 13.05], [-7.473, -1.442, 14.534], [-3.933, -0.172, 14.616], [-2.865, 5.304, 14.616], [-0.667, 7.806, 14.617], [-4.98, 2.874, 14.631], [-1.733, 2.275, 14.651], [-7.124, 0.361, 14.651], [-6.086, -2.646, 14.652], [-2.097, 0.438, 14.677], [-4.315, -2.041, 14.676], [-1.059, 5.91, 14.677], [-3.201, 3.505, 14.692], [-6.418, 4.102, 14.691], [-5.326, 1.016, 14.692], [-0.352, 1.031, 16.487], [-1.421, 4.104, 16.488], [-3.551, 1.65, 16.487], [-5.702, -0.823, 16.487], [-2.492, 7.193, 16.493], [-4.637, 4.731, 16.484], [-6.762, 2.249, 16.484], [-0.707, 7.809, 18.306], [-1.777, 2.256, 18.322], [-3.917, -0.205, 18.312], [-6.05, -2.674, 18.322], [-2.847, 5.341, 18.307], [-4.979, 2.878, 18.314], [-7.117, 0.408, 18.316], [-6.408, 4.108, 18.314], [-7.475, -1.441, 18.311], [-2.131, 0.411, 18.32], [-4.273, -2.056, 18.314], [-1.067, 5.956, 18.318], [-3.205, 3.494, 18.321], [-5.338, 1.024, 18.321], [-0.345, 1.028, 20.153], [-1.421, 4.104, 20.142], [-3.56, 1.645, 20.151], [-5.7, -0.831, 20.154], [-2.499, 7.196, 20.137], [-4.633, 4.737, 20.152], [-6.759, 2.267, 20.139]]}, "structure_relaxed_in_r2scan": {"lattice_angstrom": [[0.0, 8.633, 0.0], [-7.476, -4.317, 0.0], [-1.068, 0.207, 36.683]], "species": ["B", "B", "B", "B", "B", "B", "B", "B", "B", "B", "B", "B", "B", "B", "Lu", "Lu", "Lu", "Lu", "Lu", "Lu", "Lu", "O", "O", "O", "O", "O", "O", "O", "O", "O", "Ga", "Ga", "Ga", "Ga", "Ga", "Ga", "O", "O", "O", "O", "O", "O", "O", "O", "O", "Ga", "Ga", "Ga", "Ga", "Ga", "Ga", "O", "O", "O", "O", "O", "O", "O", "O", "O", "Ga", "Ga", "Ga", "Ga", "Ga", "Ga", "O", "O", "O", "O", "O", "O", "O", "O", "O", "Ga", "Ga", "Ga", "Ga", "Ga", "Ga", "O", "O", "O", "O", "O", "O", "O", "O", "O", "Ga", "Ga", "Ga", "Ga", "Ga", "Ga", "O", "O", "O", "O", "O", "O", "O", "O", "O", "Ga", "Ga", "Ga", "Ga", "Ga", "Ga", "O", "O", "O", "O", "O", "O", "O", "O", "O", "Ga", "Ga", "Ga", "Ga", "Ga", "Ga", "O", "O", "O", "O", "O", "O", "O", "O", "O", "Ga", "Ga", "Ga", "Ga", "Ga", "Ga", "O", "O", "O", "O", "O", "O", "O", "O", "O", "Ga", "Ga", "Ga", "Ga", "Ga", "Ga", "O", "O", "O", "O", "O", "O", "O", "O", "O", "Ga", "Ga", "Ga", "Ga", "Ga", "Ga", "O", "O", "O", "O", "O", "O", "O", "O", "O", "Lu", "Lu", "Lu", "Lu", "Lu", "Lu", "Lu", "B", "B", "B", "B", "B", "B", "B", "B", "B", "B", "B", "B", "B", "B", "Lu", "Lu", "Lu", "Lu", "Lu", "Lu", "Lu", "B", "B", "B", "B", "B", "B", "B", "B", "B", "B", "B", "B", "B", "B", "Lu", "Lu", "Lu", "Lu", "Lu", "Lu", "Lu"], "cartesian_positions_angstrom": [[-6.08, 0.207, -14.732], [-1.77, 5.165, -14.729], [-7.101, 3.264, -14.732], [0.002, 5.752, -14.69], [-2.158, 3.315, -14.63], [-4.293, 0.796, -14.644], [-1.028, 0.202, -14.655], [-3.917, 2.709, -14.668], [-0.667, 2.02, -14.638], [-2.886, -0.434, -14.645], [-6.422, -1.658, -14.668], [-3.196, 6.38, -14.672], [-5.326, 3.888, -14.661], [-4.978, 5.751, -14.536], [-2.49, 1.43, -12.963], [-0.415, 3.835, -12.832], [-5.617, 2.037, -12.829], [-1.442, 7.068, -12.837], [-3.412, 4.662, -12.749], [-4.824, -0.973, -12.757], [-6.712, -3.688, -12.767], [-7.11, 2.976, -11.641], [-1.509, 5.307, -11.642], [-6.332, 0.357, -11.643], [-4.04, 1.755, -11.32], [-1.443, 2.634, -11.298], [-1.981, -0.065, -11.31], [-6.404, -2.181, -11.322], [-3.668, -1.996, -11.321], [-4.872, 4.17, -11.31], [0.0, 5.756, -10.483], [-2.489, 1.438, -10.236], [-4.984, 5.754, -10.237], [-0.022, 2.794, -9.882], [-4.9, 2.899, -9.877], [-2.55, -1.379, -9.884], [-0.697, 4.408, -9.086], [-5.957, 1.507, -9.09], [-0.816, 7.034, -9.088], [-3.292, 0.125, -8.961], [-0.954, 1.402, -8.955], [-3.228, 2.786, -8.956], [-5.748, -1.55, -8.939], [-3.451, 5.753, -8.939], [-5.752, 4.431, -8.933], [-5.022, 0.029, -8.163], [-2.445, 4.336, -8.163], [-0.006, 8.583, -8.161], [-0.0, 5.754, -7.616], [-2.49, 1.44, -7.481], [-4.984, 5.754, -7.486], [-6.498, 0.023, -6.771], [-1.715, 5.616, -6.77], [-6.738, 2.992, -6.771], [-1.716, 3.014, -6.745], [-1.516, -0.02, -6.745], [-4.242, 1.323, -6.746], [-4.226, -1.303, -6.707], [-6.726, -3.009, -6.704], [-3.998, 4.311, -6.706], [0.016, 2.892, -5.904], [-2.487, -1.459, -5.905], [-5.004, 2.883, -5.904], [-4.97, 0.001, -5.308], [-7.484, -4.305, -5.307], [-2.498, 4.304, -5.307], [-3.24, -0.125, -4.489], [-0.764, 1.573, -4.488], [-3.472, 2.868, -4.489], [-5.747, 4.184, -4.49], [-3.243, 5.88, -4.491], [-5.962, -1.432, -4.491], [-0.754, 4.191, -4.5], [-5.744, 1.568, -4.5], [-0.977, 7.191, -4.499], [-2.492, 1.439, -3.657], [-4.984, -2.878, -3.657], [0.0, 5.755, -3.657], [0.0, 2.878, -3.064], [-2.492, -1.439, -3.064], [-4.984, 2.878, -3.064], [-6.72, 0.128, -2.24], [-1.736, 2.75, -2.24], [-6.498, -2.878, -2.24], [-1.736, 0.128, -2.24], [-4.228, -1.567, -2.24], [-1.513, 5.755, -2.24], [-4.228, 4.445, -2.24], [-6.72, 2.75, -2.24], [-4.005, 1.439, -2.24], [-4.984, 0.0, -1.417], [-7.476, -4.316, -1.417], [-2.492, 4.316, -1.417], [-2.492, 1.439, -0.823], [-4.984, 5.755, -0.823], [-7.476, 1.439, -0.823], [-0.757, 1.311, 0.0], [-5.741, -1.311, 0.0], [-0.979, 4.316, 0.0], [-3.249, 5.627, 0.0], [-0.757, 7.322, 0.0], [-3.471, 0.0, 0.0], [-5.741, 1.311, 0.0], [-3.249, 3.006, 0.0], [-5.963, 4.316, 0.0], [0.0, 2.878, 0.823], [-2.492, -1.439, 0.823], [-4.984, 2.878, 0.823], [-4.984, 0.0, 1.417], [-7.476, -4.316, 1.417], [-2.492, 4.316, 1.417], [-4.228, 1.567, 2.24], [-6.72, -0.128, 2.24], [-4.005, -1.439, 2.24], [-6.72, -2.75, 2.24], [-1.736, -0.128, 2.24], [-6.498, 2.878, 2.24], [-1.736, 5.884, 2.24], [-4.228, 4.188, 2.24], [-1.513, 2.878, 2.24], [-2.492, 1.439, 3.064], [-4.984, -2.878, 3.064], [0.0, 5.755, 3.064], [0.0, 2.878, 3.657], [-2.492, -1.439, 3.657], [-4.984, 2.878, 3.657], [-5.746, -1.571, 4.497], [-3.252, 0.128, 4.501], [-5.965, 1.444, 4.502], [-0.756, 7.069, 4.502], [-5.735, 4.443, 4.502], [-0.979, 1.444, 4.497], [-3.253, 2.745, 4.502], [-0.752, 4.442, 4.497], [-3.468, 5.752, 4.501], [-4.993, -0.005, 5.307], [-7.476, -4.306, 5.308], [-2.483, 4.311, 5.308], [-2.504, 1.428, 5.903], [-4.968, -2.883, 5.903], [-0.002, 5.772, 5.903], [-4.235, -1.308, 6.742], [-1.733, 5.62, 6.743], [-1.507, 0.006, 6.742], [-6.505, 0.021, 6.749], [-6.697, -3.009, 6.749], [-1.749, 2.989, 6.749], [-4.0, 4.301, 6.77], [-6.708, 3.018, 6.77], [-4.243, 1.315, 6.769], [0.001, 2.878, 7.482], [-2.492, -1.438, 7.499], [-4.984, 2.878, 7.596], [-4.994, 0.068, 8.163], [-7.412, 4.291, 8.164], [-2.545, 4.274, 8.163], [-0.7, 1.52, 8.98], [-0.825, 4.165, 8.98], [-5.951, -1.366, 8.98], [-3.27, -0.116, 9.0], [-3.25, 5.858, 9.001], [-0.958, 7.207, 9.002], [-5.654, 4.249, 9.054], [-5.835, 1.611, 9.056], [-3.46, 2.773, 9.056], [-2.382, 1.385, 9.862], [-0.1, 5.689, 9.863], [-4.995, -2.757, 9.861], [-7.477, -1.437, 10.27], [-2.495, 7.193, 10.279], [-4.983, 2.872, 10.461], [-1.486, 2.377, 11.35], [-6.303, -2.478, 11.351], [-7.166, 0.101, 11.353], [-1.312, 6.145, 11.398], [-3.993, -1.942, 11.397], [-2.179, 0.108, 11.397], [-3.592, 3.632, 11.604], [-5.011, 1.277, 11.596], [-6.339, 3.698, 11.596], [-5.589, -0.739, 12.612], [-0.334, 0.887, 12.609], [-1.553, 4.162, 12.611], [-3.417, 1.698, 12.818], [-6.79, 2.107, 12.816], [-4.741, 4.828, 12.82], [-2.488, 7.188, 13.026], [-7.477, -1.438, 14.527], [-3.941, -0.18, 14.59], [-2.86, 5.301, 14.576], [-0.668, 7.813, 14.577], [-4.982, 2.879, 14.633], [-1.752, 2.277, 14.65], [-7.12, 0.376, 14.645], [-6.077, -2.652, 14.648], [-2.103, 0.441, 14.661], [-4.318, -2.042, 14.66], [-1.051, 5.913, 14.669], [-3.2, 3.49, 14.674], [-6.404, 4.107, 14.668], [-5.344, 1.02, 14.668], [-0.351, 1.033, 16.471], [-1.428, 4.108, 16.481], [-3.557, 1.643, 16.48], [-5.7, -0.83, 16.472], [-2.486, 7.198, 16.47], [-4.629, 4.728, 16.481], [-6.759, 2.256, 16.475], [-0.708, 7.811, 18.306], [-1.769, 2.25, 18.337], [-3.917, -0.206, 18.328], [-6.049, -2.669, 18.334], [-2.849, 5.344, 18.307], [-4.982, 2.877, 18.322], [-7.12, 0.408, 18.325], [-6.407, 4.106, 18.321], [-7.474, -1.445, 18.311], [-2.128, 0.412, 18.323], [-4.279, -2.054, 18.314], [-1.067, 5.958, 18.326], [-3.208, 3.494, 18.34], [-5.336, 1.026, 18.342], [-0.347, 1.032, 20.182], [-1.429, 4.106, 20.155], [-3.56, 1.638, 20.174], [-5.697, -0.828, 20.181], [-2.488, 7.196, 20.155], [-4.619, 4.731, 20.177], [-6.765, 2.256, 20.157]]}}], "notes_on_the_results": {"notes": ["in cell 1 the two interfaces together hold much more O than the semiconductor's formula gives, as the search could add and remove atoms; a real contact with less O to draw on could have another barrier", "at electron barriers under 0.27 eV the Fermi level is inside r²SCAN's own conduction band, whose electrons may hold the barrier up", "a negative interface energy may mean that the two crystals gain by reacting, or may come from where a free chemical potential was put in its range. The barrier is that of the arrangements found, and another search could give a different one", "the search could add or remove atoms at the chemical potentials given, as if from a reservoir, and the interface energy includes what that gained; had the two crystals been their only source, with pure elements left over, the same cells would give 0.28 J/m², or less if those elements reacted in turn", "the bulk lattices, and any relaxation that isn't's, with its printed forces, are from older builds, which hold a lanthanide's 4f shell in the core by other PAW files: pslibrary's, with an added f projector"]}, "run_times": ["structure search with the learned potential PET-MAD (229 atoms): 1,892 s on 16 vCPUs (AMD EPYC).", "r²SCAN relaxation in our DFT code (229 atoms): 2,307 s on 16 vCPUs (Intel Xeon).", "r²SCAN single point of a contact's cell in our DFT code (229 atoms): 84 s on 32 vCPUs (AMD EPYC).", "r²SCAN single point of the bulk semiconductor in our DFT code (10 atoms): 3 s on 16 vCPUs (AMD EPYC).", "r²SCAN single points of the bulk references in our DFT code, 6 runs (2 to 12 atoms): 5 to 16 s each on 8 vCPUs (AMD EPYC, Intel Xeon)."]}